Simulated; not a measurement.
{"formula": "La6PdZn", "space_group": "I4/mmm", "property": "magnetic ground state among collinear orders", "method": {"name": "r²SCAN", "program": "dft", "known_error": "On metals with no moment on V to Ni or in an f shell in our tests, it told rightly whether a magnet has a net moment or is an antiferromagnet in 4 of 7, gave moments to 7 of 18 that have no magnetic order, and made weak magnets' moments several times too large. Its competing phases and elements may have used any of our builds. Put on one zero, their energies agreed within 0.13 meV per atom in nine of ten, but about one magnetic run in fifty ended in another state."}, "notes": ["The moments are spins alone, and a site's is that within a sphere whose radius is about 0.4 of its atom's shortest bond.", "A label such as La1 counts that element's sites, in the structure's order.", "r²SCAN can give a metal moments that are too large, or that the real one lacks, and can choose the wrong order."], "caution": "Some of these results are doubtful; see the notes after them.", "structure": {"cell": {"a": 5.33, "c": 17.933}, "sites": [["La", "4e", 0, 0, 0.2523], ["La", "8g", 0, 0.5, 0.1003], ["Pd", "2a", 0, 0, 0], ["Zn", "2b", 0, 0, 0.5]], "relaxed_in": "r²SCAN", "starting_structure": "a calculated one from the Alexandria database"}, "values": {"magnetic_order": "antiferromagnetic", "kind_of_order_is_decided_in_this_method": true, "net_moment_μB_per_formula_unit": 0.0, "site_moments_μB": {"La1": [0.04, -0.04], "La2": [0.25, -0.25], "Zn": [0.12, -0.12]}, "list_of_orders": [{"order": "the ground state's order (spins opposed in 1/5 of the La2–La2 pairs at 5.31 Å)", "energy_meV_per_magnetic_atom": -61}, {"order": "weak moments", "energy_meV_per_magnetic_atom": -18.3}, {"order": "parallel spins (0.2 μB on only 1/3 of the La)", "energy_meV_per_magnetic_atom": 0}]}, "ground_state": {"method": "r²SCAN", "program": "dft", "energy_above_hull_meV_per_atom": 42}, "notes_on_the_results": {"notes": ["By their coarse meshes of k-points, the list's energies can be several meV off.", "Spins are parallel out to 5.33 Å, and opposed in all of the La2–La2 pairs at 5.37 Å and in none at 6.43 Å. The spins form (001) layers 3.6 to 5.4 Å apart, two up and two down.", "This is the lowest state found from nine collinear starts. The list's distances and energies, per magnetic atom, are from rougher runs with fewer k-points, on the structure relaxed from parallel spins. With the two compared states relaxed and with the full k-points, this state lies 69 meV per magnetic atom below parallel spins. The list leaves out further states, from +2.5 up. The atoms that count as magnetic here are 2/3 of the La."]}}